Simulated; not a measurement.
{"formula": "K2PaUSe4", "space_group": "P2/m", "property": "electric field gradients and quadrupole couplings", "method": {"name": "r²SCAN+rVV10", "program": "dft", "known_error": "In our tests on 74 crystals, none a known magnet or with a U, 83 quadrupole couplings lay typically 10% from the measured ones, but small ones can be far off, and in four salts with nearly degenerate d orbitals Fe's Mössbauer splittings were mostly 1.6 to 3 times too large."}, "notes": ["The gradients are for atoms at rest. Vzz is the tensor's principal value of largest size. A coupling is the size of eQVzz/h, for the isotope's tabulated quadrupole moment Q (Stone, IAEA, INDC(NDS)-0833, 2021). A site's number counts its element's sites in the structure's order.", "Spin–orbit coupling is left out, which can move the gradients at and beside Pa and U. In our tests it moved some heavy elements' by next to nothing, and Bi's in Bi₂Se₃ by over half.", "The gradients are those of the magnetic state, whose order, uneven filling of the orbitals or slight distortion can give a site a gradient or an asymmetry that the structure's symmetry forbids. Where it makes a site's atoms differ, the largest is given. An NQR line leaves out the hyperfine field of that order, which would split it.", "The remaining notes are on the crystal's structure and ground state.", "Few compounds of Pa have been made, so a missing competing phase is likelier than usual.", "A partly filled 5f shell has several states in r²SCAN, and a calculation can end in one that is up to 0.1 eV per atom above the lowest, with another gap and another ranking of the magnetic orders.", "The ground state's moments on protactinium and uranium are the spins alone, without the orbital moments that spin–orbit coupling brings. The real moments on protactinium and uranium, and their order, may be quite different, or they may vanish.", "r²SCAN puts the filled 5f levels of protactinium and uranium too high and the empty ones too low, which can close a gap.", "r²SCAN+rVV10 can give a metal moments that are too large, or that the real one lacks, and can choose the wrong order."], "caution": "Some of these results are doubtful; see the notes after them.", "values": {"sites": {"K1": {"Vzz_1e21_V_per_m2": -1.42, "asymmetry": 0.02, "Vzz_axis": "at 48° to its shortest bond (to Se)", "isotope": "39K", "quadrupole_coupling_size_MHz": 2.08, "highest_NQR_line_MHz": 1.04}, "K2": {"Vzz_1e21_V_per_m2": -1.34, "asymmetry": 0.01, "Vzz_axis": "at 46° to its shortest bond (to Se)", "isotope": "39K", "quadrupole_coupling_size_MHz": 1.96, "highest_NQR_line_MHz": 0.979}, "Pa": {"Vzz_1e21_V_per_m2": null}, "U": {"Vzz_1e21_V_per_m2": null}, "Se1": {"Vzz_1e21_V_per_m2": -0.71, "asymmetry": 0.52}, "Se2": {"Vzz_1e21_V_per_m2": 0.66, "asymmetry": 0.57}}}, "structure": {"cell": {"a": 7.284, "b": 4.159, "c": 8.077, "beta": 107.07}, "sites": [["K", "1a", 0, 0, 0], ["K", "1e", 0.5, 0.5, 0], ["Pa", "1f", 0, 0.5, 0.5], ["U", "1g", 0.5, 0, 0.5], ["Se", "2m", 0.237, 0, 0.7161], ["Se", "2n", 0.2572, 0.5, 0.2838]], "relaxed_in": "r²SCAN+rVV10", "starting_structure": "a calculated one from the Alexandria database"}, "ground_state": {"method": "r²SCAN+rVV10", "program": "dft", "energy_above_hull_meV_per_atom": 14, "magnetic_order": "antiferromagnetic", "kind_of_order_is_decided_in_this_method": false}, "notes_on_the_results": {"notes": ["In 10²¹ V/m², Vzz comes out as +6.65 (asymmetry 0.12) at Pa and −5.95 (asymmetry 0.84) at U. That isn't given as a value, since the f shell may be partly filled, and this calculation can't be relied on for which of its orbitals are filled.", "At Se1 and Se2, a coarser mesh of k-points may change the gradient by up to a quarter, or by 0.04 × 10²¹ V/m² where it is small.", "Where the asymmetry is near 1, Vzz's sign and axis say little.", "The remaining notes are on the crystal's structure and ground state.", "The magnetic order is undecided, since the lowest states are too close to rank with confidence."]}, "run_times": {"this_property": ["r²SCAN+rVV10 single point with electric field gradients, 2 runs (16 atoms, spin-polarised): 5.4 min (420 k-points) and 6.0 min (192 k-points) on 16 vCPUs (Intel Xeon)."]}}